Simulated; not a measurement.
{"formula": "Cs3In2H4", "space_group": "C2/c", "property": "Bader charges", "method": {"name": "r²SCAN+rVV10, with Bader's analysis of the density", "program": "our DFT code", "known_error": "In our tests on over 100 crystals, our DFT code's and VASP's mean charges of an element differed by 0.01 e in the median, and by about 0.3 e at most, in perchlorates, where our DFT code's match a calculation with all the electrons."}, "notes": ["A Bader charge is not an oxidation state: in a salt it's usually smaller, and in an alloy it also counts how the atoms share the space.", "Our own script averages the atoms' charges, and gives any maximum of the density on a bond between two like atoms of a non-metal or metalloid to those atoms.", "Electrons between the atoms, as in an electride, count as an atom's unless the density has a maximum there."], "values": {"mean_charges_e": {"Cs": 0.74, "In": -0.01, "H": -0.55}, "mean_basin_volumes_Å3": {"Cs": 42.6, "In": 42.8, "H": 14.1}}, "structure": {"cell": {"a": 14.636, "b": 7.005, "c": 11.335, "beta": 110.68}, "sites": [["Cs", "4e", 0, 0.231, 0.25], ["Cs", "8f", 0.1454, 0.3084, 0.6554], ["In", "8f", 0.1507, 0.1921, 0.9908], ["H", "8f", 0.0753, 0.4057, 0.9124], ["H", "8f", 0.1562, 0.2627, 0.1521]], "relaxed_in": "r²SCAN+rVV10", "starting_structure": "a calculated one from the Alexandria database"}, "ground_state": {"method": "r²SCAN+rVV10", "program": "our DFT code", "energy_above_hull_meV_per_atom": 72, "magnetic_order": "none"}, "run_times": {"this_property": ["Our DFT code, r²SCAN+rVV10 single point with Bader charges (18 atoms, 192 k-points): 45 s on 16 vCPUs (Intel Xeon)."]}}